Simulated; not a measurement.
{"formula": "CaAg3Te3", "space_group": "R-3", "property": "relaxed structure and formation energy", "method": {"name": "r²SCAN+rVV10", "program": "dft"}, "notes": ["A learned potential took the relaxation's first steps, and DFT finished it. No distortion of lower symmetry was looked for, except any that an order of spins or orbitals brings, so the crystal may be unstable against one.", "The values with spin–orbit coupling rest on a further run, with no atom moved. All the others leave it out.", "The hull is built from a list of measured and predicted phases of these elements, in the same method. Most of those were relaxed by a learned potential and then loosely by DFT, which in a few left the potential's cell as it was.", "In our tests the cohesive energies of 22 transition metals missed by 0.4 eV per atom on average, and a compound carries its elements' errors in proportion.", "The states at the Fermi level are averaged over about 0.1 eV.", "The formation energy is relative to fcc Ag, fcc Ca and trigonal Te.", "Our list of phases has no other structure of this formula, so none was compared."], "values": {"formation_energy_eV_per_atom": -0.531, "energy_above_hull_meV_per_atom": 71, "cohesive_energy_eV_per_atom": 3.28, "band_gap_eV": 0.0, "states_at_fermi_level_per_eV_per_atom": 0.48, "unenhanced_sommerfeld_coefficient_mJ_per_K2_per_mol_of_atoms": 1.13, "density_g_per_cm3": 6.46, "volume_Å3_per_atom": 27.39, "magnetic_order": "none", "formation_energy_with_spin_orbit_eV_per_atom": -0.532, "band_gap_with_spin_orbit_eV": 0.0, "states_at_fermi_level_with_spin_orbit_per_eV_per_atom": 0.45, "dimensions_of_bonding": 3, "is_polar": false, "nearest_neighbours_Å": {"Ag–Te": 2.8, "Ca–Te": 3.14}, "neighbours": {"Ag": "4 Te at 2.80 to 2.86 Å and 3 Ag (2 at 3.01 and 1 at 3.22 Å) [AgTe₄ tetrahedron, angles 96 to 117°]", "Ca": "6 Te at 3.14 Å [CaTe₆ octahedron, angles 84 to 94°]", "Te": "4 Ag at 2.80 to 2.86 Å and 2 Ca at 3.14 Å"}, "shortest_distances_of_other_pairs_Å": {"Ag–Ca": 3.8}, "lowest_mixture_of_other_formulas": [{"formula": "Ag2Te", "space_group": "P2_1/c", "share_of_atoms": 0.643, "formation_energy_eV_per_atom": -0.081, "structure_is_from": "the Materials Project"}, {"formula": "CaTe", "space_group": "Fm-3m", "share_of_atoms": 0.286, "formation_energy_eV_per_atom": -1.927, "structure_is_from": "the Materials Project"}, {"formula": "Te", "share_of_atoms": 0.071}], "energy_above_that_mixture_meV_per_atom": 71}, "structure": {"cell": {"a": 7.736, "c": 22.197}, "sites": [["Ag", "18f", -0.0004, 0.3541, 0.129], ["Ca", "6c", 0, 0, 0.3336], ["Te", "18f", 0.0003, 0.3172, 0.9234]], "relaxed_in": "r²SCAN+rVV10", "before_relaxation": {"source": "a calculated one from the Alexandria database", "space_group": "R-3", "cell": {"a": 7.878, "c": 22.258}, "sites": [["Ag", "18f", 0.0005, 0.3523, 0.127], ["Ca", "6c", 0, 0, 0.3338], ["Te", "18f", 0.0009, 0.3202, 0.9231]]}}, "notes_on_the_results": {"notes": ["Through its 4 Te, Ag shares edges with 3 Ag and 2 Ca, and corners with 6 Ag (Ag–Te–Ag 100 to 112°) and 4 Ca. Through its 6 Te, Ca shares edges with 6 Ag and 3 Ca, and corners with 12 Ag.", "No lower state came from starting with parallel spins."], "on_the_method": {"known_error": "On compounds with a large volume per atom in our tests, it missed measured formation enthalpies by 0.06 eV per atom and volumes by 1.7% on average. Its competing phases and elements may have used any of our builds. Put on one zero, their energies agreed within 0.13 meV per atom in nine of ten, but about one magnetic run in fifty ended in another state."}}, "run_times": {"relaxation_and_ground_state": ["The learned potential PET-MAD, first guess at the structure, which DFT may not use (14 atoms): 13 s on 4 vCPUs (Intel Xeon).", "r²SCAN+rVV10 single point (14 atoms, 25 k-points, spin-polarised): 20 s on 4 vCPUs (Intel Xeon).", "r²SCAN+rVV10 single point, 4 runs (14 atoms): from 6 s (98 k-points, spin-polarised, light settings) to 34 s (245 k-points) on 16 vCPUs, summing to 62 s.", "r²SCAN+rVV10 relaxation (14 atoms, 100 k-points, 6 steps): 19 s on 16 vCPUs (Intel Xeon).", "r²SCAN+rVV10 single point with band energies (14 atoms, 5×5×5 k-mesh, bands at 112 k-points): 35 s on 16 vCPUs (Intel Xeon).", "r²SCAN+rVV10 single point with density of states (14 atoms, 4×4×4 k-mesh, 8×8×8 k-mesh for the density of states): 27 s on 16 vCPUs (Intel Xeon).", "r²SCAN+rVV10+SOC single point with density of states (14 atoms, 4×4×4 k-mesh, 8×8×8 k-mesh for the density of states): 75 s on 16 vCPUs (Intel Xeon).", "Together these used 60 vCPU-minutes."]}}